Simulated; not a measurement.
{"title": "Selective deposition: binding and first reactions of MoCl₅ [molybdenum pentachloride] on bare β-Mo₂N(001)", "notation": "A star marks what is bound to the surface.", "series": [{"series": "Selective deposition: MoCl₅ [molybdenum pentachloride] on each surface", "what_changes": "the surface"}, {"series": "Selective deposition: each precursor on bare β-Mo₂N(001)", "what_changes": "the precursor"}], "method": {"slab": "The slab was cut from the bulk crystal, with 4 atomic layers. The lowest 2 are held at the bulk's places. The best arrangements from annealing with the learned potential PET-MAD-S were at most 0.01 eV lower in DFT. For this record DFT relaxed all but the 48 held atoms of the slab's 96 (Mo₆₄N₃₂), in a periodic cell of 12.01 by 12.01 Å at 90° (1.44 nm²) that is 25 Å high.", "dft": "Plane-wave PAW DFT, with a cutoff of 510 eV (around which the plane waves fade out), a 3×3 mesh of k-points centred on Γ, Gaussian smearing of 0.2 eV and a dipole correction. Each gas is one molecule in a box, at the same cutoff. Structures were converged on r²SCAN+rVV10's own forces, to 0.03 eV/Å unless a doubt says otherwise, by our optimiser, in which a learned potential only chooses the next point. Each energy is then a single point with a search for lower electronic states, magnetic ones included. The values in optB88-vdW, rev-vdW-DF2 and RPBE are such single points on r²SCAN+rVV10's structures, and not those methods' own minima or saddles. RPBE has no dispersion term, so can put a state that dispersion binds, as it does a large adsorbed molecule, far too high.", "search_for_poses": "Poses of the whole molecule were proposed by the learned potential PET-MAD-S 1.6.0 and another learned potential, from 208 starts and by brief heating. DFT relaxed 6 of the lowest. The bound state is the lowest that stayed whole, of those and of the reactions' own starts, and a lower one may exist.", "search_for_reactions": "The sorts of reaction were chosen by rule, from the molecule's groups and the face's sites. Each was searched with the potential PET-MAD (PET-MAD-S 1.6, learned from r²SCAN without spin), with D3(BJ) added, from many docked starts at a few sites of each kind and from the lowest poses, by climbing from half-made bonds and by driving them. DFT followed the likeliest paths of the likeliest sorts, going by their tops and by how firmly their products are held. A product is its own path's, and a lower one may lie at another site. A saddle has a negative curvature in DFT, and was followed down on both sides. No barrier was searched for between the gas, the bound state and a path's own start. A lower path, or another reaction altogether, may exist.", "warnings": "The optimiser's points go through the program's interface for dynamics, which can warn of a trajectory's energy whenever the search jumps to an unrelated structure. A real change of electronic state at a given structure shows against its single point, and is then listed as a doubt.", "states": "All of these are r²SCAN+rVV10's, unless a key names another method. An atom's number is its place in the cell, and a bonded neighbour is any atom within about 1.3 times the sum of the covalent radii, which at a saddle can be a mere contact. Energies count from the surface before the step, with any arriving gas far away. An imaginary wavenumber is from DFT's curvature along a direction that the optimiser's model gave, so its size is a lower limit. Atoms' moments are Hirshfeld's. Where a molecule has no bound empty level, its LUMO is a state of its box. A d band's centre is taken from 10 eV below the Fermi level to 5 eV above. The dipole is the whole cell's, and is positive where its positive end is on top. Lists of vibrations hold the other atoms still, and so can give a smaller imaginary one. Positions are those of the molecule and the atoms that hold it, with the vacuum along +z."}, "known_errors": ["This method's transition states missed our check against measurements: r²SCAN+rVV10 put 18 of 19, mostly of small molecules on silicon and metals, lower against the gas than experiments do, and was off by 0.38 eV on average (76% of their mean size, or 3.7 decades in a rate at 250 °C), and rev-vdW-DF2 by 0.30 eV (59%). A second check judged r²SCAN+rVV10's mean errors by pass marks that we fixed beforehand. Its measurements are mostly of small molecules, and its desorptions mostly of weakly bound ones, near 200 K. The 55 free-energy barriers to desorption from metals were 22% off, mostly too high, which passes, but is no better than guessing one value for all (rev-vdW-DF2 was 30% off, mostly too low, and misses). Without Au and Ag r²SCAN+rVV10's error is 32%, which would miss. The 31 on bare oxides and graphite were 18% off, which passes (rev-vdW-DF2 was 29% off, and misses). The 20 prefactors of desorption were 1.5 decades off, mostly too high, which only just passes, but is no better than guessing one value for all. The 16 free-energy barriers to a first reaction on metals were 26% off, mostly too low, which misses (rev-vdW-DF2 was 26% off, mostly too low, and misses). The 14 free-energy barriers to a layer's decomposition on metals were 51% off, mostly too high, which misses, and is no better than guessing one value for all (rev-vdW-DF2 was 50% off, and misses). The worst was four times too high, in a perfect layer that left its fragments no free site, and 3 more layers gave no value. The 10 chances that a precursor reacts at a collision were 4.2 decades off, too high in 8, which misses, and is no better than guessing one value for all (rev-vdW-DF2 was 4.0 decades off, too high in 8, and misses). About half of those references are our estimates from the dose that saturates a face, whereas the calculation is for its best site. The 12 chances that H₂ or CH₄ reacts at a collision with a metal were 1.6 decades off, too high in 12, which passes (rev-vdW-DF2 was 1.0 decades off, too high in 10, and passes). The 43 full layers' densities were 27% off, which misses. On metals the outcome was right for 42 of 43 molecules that react on heating, and 18 of 27 that leave whole, which misses. Another 5 of its slowest cases hadn't ended. No rate was checked for a precursor of Mo, Ru or Hf, on a native oxide, or for any precursor on a layer.", "In r²SCAN+rVV10, 39 bound states moved by 0.02 eV on average (1% of the binding), and by 0.2 eV at most. The tops of 34 fastest reactions moved by 0.11 eV (11% of the barrier): four were lower by 0.1 to 0.5 eV, and three were higher, the worst by 0.8 and 1.2 eV. Once a slower reaction's top fell by 0.5 eV, which made it the fastest. Both searches share their potentials and their rules for sites, so they can miss the same path.", "Outside the rates, energies are electronic ones, extrapolated to no smearing, with no zero-point, thermal or entropy terms and no spin–orbit coupling. They hold for this slab and coverage, and the slab's size wasn't varied for this case.", "The face is one ideal slab, without steps, defects or impurities other than any that its description names, and it carries one such molecule in each cell.", "These are calculated steps on ideal slabs, and no forecast of whether or where a film grows, even where the methods agree. A rule that we built on such steps called 22 of 50 published cases of selective deposition rightly (44%), where always saying “no selectivity” gets 25.", "The Mo₂N(001) slab isn't in its lowest form. The values here count from the slab as it was prepared, unless they say otherwise."], "doubts": ["Some of these results are doubtful; see the notes after them."], "binding": {"value": {"quantity": "adsorption energy, which is negative where it binds. With its sign turned it's the barrier to desorption, if none lies in the way of adsorption", "eV": {"r²SCAN+rVV10": -7.24, "optB88-vdW": -6.42, "rev-vdW-DF2": -6.42, "RPBE": -4.41}, "agreement": "The slab's 3 methods with dispersion agree on the sign, and span 0.82 eV, or 11% of r²SCAN+rVV10's value. RPBE, without dispersion, has the same sign as r²SCAN+rVV10."}, "relaxed_poses_above_the_lowest_in_r²SCAN+rVV10_eV": "0.00, 0.59, 0.59, 0.59, 0.59, 0.77. These are the relaxations' own energies, before any search for a lower magnetic state.", "held_by": "4 bonds between its Cl and the face's Mo", "shortest_distances_Å": {"its Cl to the face's Mo": 2.42}, "its_most_stretched_bond": "Mo–Cl, by 9%", "states": {"the surface alone": {"bonded_neighbours_Å": {"Mo90": "N61 1.99, N85 2.14, N86 2.14", "Mo91": "N58 1.99, N87 2.14, N82 2.15"}, "bader_charges_e": {"Mo90": 0.94, "Mo91": 0.94}, "moments_muB": {"cell": 0.0, "Mo90": -0.01, "Mo91": -0.01}, "work_function_eV": 3.78, "d_band_centres_from_the_fermi_level_eV": {"Mo90": -0.63, "Mo91": -0.63}, "cell's_moment_by_method_muB": {"r²SCAN+rVV10": 0.0, "rev-vdW-DF2": 0.0, "optB88-vdW": 0.0, "RPBE": 0.0}, "dipole_e_Å": 0.29}, "the free molecule": {"bonded_neighbours_Å": {"Mo97": "Cl102 2.22, Cl101 2.24, Cl98 2.24, Cl100 2.31, Cl99 2.31", "Cl99": "Mo97 2.31", "Cl100": "Mo97 2.31"}, "bader_charges_e": {"Mo97": 2.08, "Cl99": -0.46, "Cl100": -0.46}, "moments_muB": {"molecule": 1.0, "Mo97": 0.79}, "homo_lumo_gap_eV": {"r²SCAN+rVV10": 0.49}}, "the bound molecule": {"bonded_neighbours_Å": {"Mo90": "N61 2.08, N85 2.12, N86 2.25, Cl99 2.42", "Mo91": "N58 2.08, N87 2.12, N82 2.25, Cl100 2.42", "Mo97": "Cl102 2.37, Cl98 2.44, Cl101 2.44, Cl100 2.46, Cl99 2.46", "Cl99": "Mo90 2.42, Mo97 2.46", "Cl100": "Mo91 2.42, Mo97 2.46"}, "bader_charges_e": {"Mo90": 1.05, "Mo91": 1.05, "Mo97": 1.34, "Cl99": -0.58, "Cl100": -0.58, "sum over the atoms from the gas": -1.52}, "moments_muB": {"cell": 5.42, "Mo90": -0.08, "Mo91": -0.08, "Mo97": 1.37, "Cl99": 0.04, "Cl100": 0.04}, "work_function_eV": 5.09, "dipole_e_Å": -0.77}}, "vibrations": {"method": "r²SCAN+rVV10, harmonic, with imaginary wavenumbers written as negative", "moving_atoms": "Cl5Mo", "zero_point_energy_less_the_reactants_eV": 0.04, "wavenumbers_per_cm": [337, 299, 290, 288, 276, 248, 246, 238, 223, 162, 152, 148, 129, 122, 117, 102, 62, 59]}, "positions_Å": "N58 4.49 4.50 10.05; N61 7.52 1.51 10.05; Mo73 4.49 1.53 12.05; Mo74 7.52 4.48 12.05; N82 2.95 3.02 12.16; N85 5.99 -0.10 12.28; N86 9.06 2.99 12.16; N87 6.03 6.10 12.28; Mo90 7.40 1.48 12.13; Mo91 4.62 4.53 12.13; Mo97 6.01 3.00 14.27; Cl98 7.77 4.68 14.46; Cl99 7.73 1.27 14.52; Cl100 4.28 4.73 14.52; Cl101 4.24 1.32 14.46; Cl102 6.01 3.00 16.64"}, "notes_on_the_binding": ["In optB88-vdW the atoms' moments differ much from r²SCAN+rVV10's in the surface alone and the bound molecule.", "In rev-vdW-DF2 the atoms' moments differ much from r²SCAN+rVV10's in the surface alone and the bound molecule.", "In RPBE the atoms' moments differ much from r²SCAN+rVV10's in the surface alone and the bound molecule."], "reactions": [{"sort": "scission of its Mo–Cl bond", "equation": "MoCl₅ → MoCl₄* + Cl*", "reacting_bonds": {"where_the_path's_search_began": "with the molecule's Mo brought to a Mo atom bonded to three N, and its Cl to a Mo atom bonded to two N", "bonds_to_break": ["Mo97–Cl98"], "pairs_that_the_search_drew_together": ["Mo97–Mo90", "Cl98–Mo74"]}, "outcome": "One saddle was found on the path. The product has a lower form, which a learned potential found and DFT relaxed, and the way to it wasn't calculated. The reaction energy is that form's.", "doubts": ["Some of these results are doubtful; see the notes after them."], "values": [{"quantity": "barrier, from the bound molecule to the highest saddle", "eV": {"r²SCAN+rVV10": 0.31, "optB88-vdW": 0.3, "rev-vdW-DF2": 0.32, "RPBE": 0.35}, "agreement": "The slab's 3 methods with dispersion span 0.02 eV, or 6% of r²SCAN+rVV10's value."}, {"quantity": "energy of the highest saddle, from the reactants apart", "eV": {"r²SCAN+rVV10": -6.94, "optB88-vdW": -6.12, "rev-vdW-DF2": -6.1, "RPBE": -4.06}, "agreement": "The slab's 3 methods with dispersion agree on the sign, and span 0.84 eV, or 12% of r²SCAN+rVV10's value. RPBE, without dispersion, has the same sign as r²SCAN+rVV10."}, {"quantity": "reaction energy with all the products on the surface, from the reactants apart", "eV": {"r²SCAN+rVV10": -7.79, "optB88-vdW": -6.89, "rev-vdW-DF2": -6.9, "RPBE": -4.62}, "agreement": "The slab's 3 methods with dispersion agree on the sign, and span 0.90 eV, or 12% of r²SCAN+rVV10's value. RPBE, without dispersion, has the same sign as r²SCAN+rVV10."}], "notes": ["In the potential, 8 of the 37 paths that were found reached the product with no saddle.", "In optB88-vdW the atoms' moments differ much from r²SCAN+rVV10's in the surface before the step, the path's start, the saddle, the path's end and the settled product.", "In rev-vdW-DF2 the atoms' moments differ much from r²SCAN+rVV10's in the surface before the step, the path's start, the saddle, the path's end and the settled product.", "In RPBE the atoms' moments differ much from r²SCAN+rVV10's in the surface before the step, the path's start, the saddle, the path's end and the settled product."], "states": [{"state": "the path's start", "is": "a minimum", "energy_eV": -7.24, "lengths_Å": {"Mo97–Cl98": 2.44, "Mo97–Mo90": 2.97, "Cl98–Mo74": 2.43}, "bonded_neighbours_Å": {"Mo74": "N86 2.14, N87 2.22, Cl98 2.43, Mo66 2.76, Mo71 2.78", "Mo90": "N61 2.08, N85 2.12, N86 2.26, Cl99 2.42", "Mo97": "Cl102 2.37, Cl98 2.44, Cl101 2.44, Cl99 2.46, Cl100 2.46", "Cl98": "Mo74 2.43, Mo97 2.44"}, "bader_charges_e": {"Mo74": 0.83, "Mo90": 1.05, "Mo97": 1.34, "Cl98": -0.57, "sum over the atoms from the gas": -1.52}, "moments_muB": {"cell": 5.41, "Mo74": -0.12, "Mo90": -0.08, "Mo97": 1.37, "Cl98": 0.05}, "work_function_eV": 5.09, "dipole_e_Å": -0.77, "other_bonds_since_the_reactants": "Mo73–Cl101, Mo90–Cl99 and Mo91–Cl100 formed"}, {"state": "the saddle", "is": "a saddle", "energy_eV": -6.94, "lengths_Å": {"Mo97–Cl98": 3.0, "Mo97–Mo90": 2.93, "Cl98–Mo74": 2.47}, "imaginary_wavenumber_per_cm": 94, "bonded_neighbours_Å": {"Mo74": "N86 2.15, N87 2.24, Cl98 2.47, Mo66 2.76, Mo71 2.78, Mo97 2.91", "Mo90": "N61 2.06, N85 2.11, N86 2.24, Cl99 2.42", "Mo97": "Cl102 2.34, Cl101 2.40, Cl99 2.45, Cl100 2.46, Mo74 2.91", "Cl98": "Mo74 2.47, Mo95 2.77"}, "bader_charges_e": {"Mo74": 0.79, "Mo90": 1.05, "Mo97": 1.26, "Cl98": -0.62, "sum over the atoms from the gas": -1.62}, "moments_muB": {"cell": 5.28, "Mo74": -0.18, "Mo90": -0.05, "Mo97": 1.34, "Cl98": 0.0}, "work_function_eV": 4.97, "dipole_e_Å": -0.68, "other_bonds_since_the_reactants": "Mo73–Cl101, Mo90–Cl99, Mo91–Cl100 and Mo95–Cl98 formed"}, {"state": "the path's end", "is": "a minimum", "energy_eV": -7.36, "lengths_Å": {"Mo97–Cl98": 4.59, "Mo97–Mo90": 2.94, "Cl98–Mo74": 3.55}, "bonded_neighbours_Å": {"Mo74": "N86 2.14, N87 2.22, Mo66 2.64, Mo97 2.66, Mo71 2.98", "Mo90": "N61 2.07, N85 2.10, N86 2.29, Cl99 2.44", "Mo97": "Cl102 2.29, Cl99 2.44, Cl100 2.45, Cl101 2.50, Mo74 2.66", "Cl98": "Mo79 2.51, Mo95 2.58"}, "bader_charges_e": {"Mo74": 0.74, "Mo90": 1.04, "Mo97": 1.13, "Cl98": -0.62, "sum over the atoms from the gas": -1.81}, "moments_muB": {"cell": 0.71, "Mo74": -0.26, "Mo90": -0.05, "Mo97": 1.01, "Cl98": 0.0}, "work_function_eV": 4.72, "dipole_e_Å": -0.47, "other_bonds_since_the_reactants": "Mo73–Cl101, Mo74–Mo97, Mo79–Cl98, Mo90–Cl99, Mo91–Cl100 and Mo95–Cl98 formed"}, {"state": "the settled product", "bonded_neighbours_Å": {"Mo74": "N87 2.15, N86 2.18, Cl102 2.47, Mo66 2.70, Mo71 2.81", "Mo90": "N61 2.07, N85 2.13, N86 2.24, Cl99 2.47", "Mo97": "Cl102 2.37, Cl101 2.42, Cl99 2.44, Cl100 2.44", "Cl98": "Mo79 2.47, Mo92 2.70"}, "bader_charges_e": {"Mo74": 0.84, "Mo90": 1.05, "Mo97": 1.08, "Cl98": -0.62}, "moments_muB": {"cell": 1.55, "Mo74": -0.07, "Mo90": -0.09, "Mo97": 1.55, "Cl98": 0.0}, "work_function_eV": 4.44, "dipole_e_Å": -0.24}], "vibrations_at_its_top": {"method": "r²SCAN+rVV10, harmonic, with imaginary wavenumbers written as negative", "moving_atoms": "Cl5Mo", "zero_point_energy_less_the_reactants_eV": 0.02, "wavenumbers_per_cm": [350, 299, 295, 283, 253, 247, 244, 224, 165, 150, 147, 125, 117, 105, 101, 64, 58, -86]}, "positions_Å": {"the saddle": "N61 7.52 1.51 10.05; Mo66 5.99 2.99 10.27; Mo71 9.04 6.05 10.28; Mo73 4.51 1.55 12.07; Mo74 7.54 4.47 12.01; N85 5.98 -0.10 12.32; N86 9.06 2.94 12.00; N87 6.06 6.12 12.29; Mo90 7.38 1.46 12.11; Mo91 4.67 4.56 12.13; Mo95 10.50 4.61 12.10; Mo97 6.24 3.12 14.23; Cl98 8.68 4.87 14.17; Cl99 7.91 1.34 14.47; Cl100 4.48 4.81 14.54; Cl101 4.48 1.52 14.52; Cl102 6.58 3.42 16.53", "the settled product": "N61 7.52 1.51 10.05; Mo66 6.01 3.01 10.29; Mo71 9.05 6.04 10.28; Mo73 4.48 1.47 12.06; Mo74 7.47 4.48 12.02; Mo79 10.49 7.50 11.99; N85 5.97 -0.09 12.27; N86 9.06 2.99 12.18; N87 6.01 6.06 12.15; Mo90 7.40 1.48 12.12; Mo91 4.46 4.37 12.13; Mo92 7.71 7.58 12.11; Mo97 5.93 2.91 14.11; Cl98 9.39 7.05 14.15; Cl99 7.65 1.25 14.56; Cl100 4.29 4.65 14.57; Cl101 4.24 1.23 14.53; Cl102 7.60 4.55 14.49"}, "notes_on_the_results": {"doubts": ["The program warned of the electronic state or energy of the path's end (changed spin)."]}}], "rates": {"about": "Rates are by transition-state theory, from each named method's energies on r²SCAN+rVV10's structures, with a value for each temperature. The spread is the range of the methods' logarithms. rev-vdW-DF2 and optB88-vdW are close kin, so their agreement shows little. Gases are ideal, with their translation, rigid rotation, symmetry number and spin. Calculated vibrations are r²SCAN+rVV10's harmonic ones, of the whole molecule and of the surface's light atoms that it engages. A small imaginary one counts as real, and any under 50 cm⁻¹ is raised to that. Every site is taken to cover 0.2 nm², to match the calculated one, to ignore its neighbours and to trap each molecule that strikes it while it's empty. Desorption follows from that by detailed balance. “At once” marks a constant over kT/h, about 10¹³ s⁻¹, where this theory fails and no spread is given. A reaction's rate is how fast an unreacted site is converted for good, if that were its only reaction. A product can fall back until its by-product leaves, or until a further step uses it up, which is assumed to take a second. Only the time that a site spends unreacted is counted, so a rate can exceed that step's. The rate includes the wait for a molecule, so it can't exceed the collisions, and methods that all reach that limit may still differ on the barrier. Tunnelling, other conformers and a weakly bound molecule's free gliding are left out, so the spread isn't the whole error. These are single steps on an ideal face, and not rates of growth.", "celsius": [150, 250, 350, 450], "gas_pressure_Pa": 10, "log10_collisions_with_a_site_per_second": [4.2, 4.1, 4.1, 4.1], "the_whole_molecule": {"vibrations": "calculated", "entropy_of_adsorption_J_per_mol_K_at_250_C_and_1_bar": -219, "desorption": {"log10_prefactor_per_second_at_250_C": 19.3, "arrhenius_activation_energy_eV_at_250_C": {"r²SCAN+rVV10": 7.13, "rev-vdW-DF2": 6.31, "optB88-vdW": 6.31}, "log10_rate_constant_per_second": {"r²SCAN+rVV10": [-65.6, -49.4, -38.3, -30.4], "rev-vdW-DF2": [-55.8, -41.4, -31.7, -24.7], "optB88-vdW": [-55.8, -41.4, -31.7, -24.7], "spread": [9.8, 8.0, 6.6, 5.7]}}, "log10_share_of_sites_taken_if_it_did_not_react": {"r²SCAN+rVV10": [0.0, 0.0, 0.0, 0.0], "rev-vdW-DF2": [0.0, 0.0, 0.0, 0.0], "optB88-vdW": [0.0, 0.0, 0.0, 0.0], "spread": [0.0, 0.0, 0.0, 0.0]}}, "reactions": [{"equation": "MoCl₅ → MoCl₄* + Cl*", "vibrations": "calculated", "over_its_transition_state_from_the_bound_molecule": {"log10_prefactor_per_second_at_250_C": 12.9, "arrhenius_activation_energy_eV_at_250_C": {"r²SCAN+rVV10": 0.3, "rev-vdW-DF2": 0.32, "optB88-vdW": 0.29}, "log10_rate_constant_per_second": {"r²SCAN+rVV10": [9.3, 10.0, 10.5, 10.8], "rev-vdW-DF2": [9.2, 9.9, 10.4, 10.7], "optB88-vdW": [9.4, 10.1, 10.6, 10.9], "spread": [0.2, 0.2, 0.2, 0.2]}}, "log10_reverse_rate_constant_per_second": {"r²SCAN+rVV10": [2.6, 4.6, 5.9, 6.9], "rev-vdW-DF2": [3.3, 5.1, 6.3, 7.2], "optB88-vdW": [3.8, 5.5, 6.7, 7.5], "spread": [1.2, 0.9, 0.8, 0.6]}, "log10_chance_that_a_colliding_molecule_reacts_before_it_leaves": {"r²SCAN+rVV10": [0.0, 0.0, 0.0, 0.0], "rev-vdW-DF2": [0.0, 0.0, 0.0, 0.0], "optB88-vdW": [0.0, 0.0, 0.0, 0.0], "spread": [0.0, 0.0, 0.0, 0.0]}, "log10_rate_per_site_per_second": {"r²SCAN+rVV10": [4.2, 4.1, 4.0, 3.7], "rev-vdW-DF2": [4.2, 4.1, 3.8, 3.4], "optB88-vdW": [4.2, 4.0, 3.7, 3.3], "spread": [0.0, 0.1, 0.3, 0.4]}}]}, "notes_on_the_results": {"doubts": ["In r²SCAN+rVV10 this slab is slightly lower with weak magnetic moments, which may be an artefact of the functional."]}, "run_times": ["placing of the adsorbate's starts, by geometry alone: 3 s on 4 vCPUs (AMD EPYC).", "relaxations with a learned potential, and not DFT, 2 runs (102 atoms): 2 to 26 s each on one shared H100.", "anneals by molecular dynamics, and relaxations with a learned potential, and not DFT, 2 runs (102 atoms): 37 to 66 s each on one shared H100.", "search for poses with the learned potential PET-MAD-S 1.6.0 and D3 (102 atoms): 1,259 s on 16 vCPUs (AMD EPYC).", "r²SCAN+rVV10 relaxation, with the learned potential PET-MAD choosing the steps (96 atoms): 494 s on 16 vCPUs (AMD EPYC).", "a run of the DFT code that needed more memory (96 atoms): 13,740 s on 16 vCPUs (Intel Xeon).", "r²SCAN+rVV10 single point, with a search for lower electronic states, 6 runs (96 to 102 atoms): 1,325 to 8,575 s each on 32 vCPUs (AMD EPYC, Intel Xeon).", "r²SCAN+rVV10 relaxation of a molecule in the DFT code, with the learned potential PET-MAD choosing the steps (6 atoms): 102 s on 8 vCPUs (AMD EPYC).", "r²SCAN+rVV10 single point of a molecule in the DFT code, with a search for lower electronic states (6 atoms): 49 s on 8 vCPUs (AMD EPYC).", "r²SCAN+rVV10 relaxation, with the learned potential PET-MAD choosing the steps, 7 runs (102 atoms): 2,496 to 8,920 s each on 32 vCPUs (Intel Xeon).", "search for the step's paths with the learned potential PET-MAD and D3(BJ) (102 atoms): 2,213 s on 16 vCPUs (Intel Xeon).", "r²SCAN+rVV10 search for saddles and their ends in the DFT code, with the learned potential PET-MAD choosing the steps (102 atoms): 19,762 s on 32 vCPUs (AMD EPYC).", "rev-vdW-DF2 single point, with a search for lower electronic states, 3 runs (96 to 102 atoms): 164 to 530 s each on 32 vCPUs (AMD EPYC, Intel Xeon).", "optB88-vdW single point, with a search for lower electronic states, 3 runs (96 to 102 atoms): 531 to 1,236 s each on 32 vCPUs (Intel Xeon).", "RPBE single point, with a search for lower electronic states, 3 runs (96 to 102 atoms): 319 to 1,187 s each on 32 vCPUs (AMD EPYC, Intel Xeon).", "rev-vdW-DF2 single point of a molecule in the DFT code, with a search for lower electronic states (6 atoms): 35 s on 8 vCPUs (AMD EPYC).", "optB88-vdW single point of a molecule in the DFT code, with a search for lower electronic states (6 atoms): 52 s on 8 vCPUs (AMD EPYC).", "RPBE single point of a molecule in the DFT code, with a search for lower electronic states (6 atoms): 34 s on 8 vCPUs (Intel Xeon).", "rev-vdW-DF2 single points on 3 structures in the DFT code, with a search for lower electronic states (102 atoms): 708 s on 32 vCPUs (AMD EPYC).", "optB88-vdW single points on 3 structures in the DFT code, with a search for lower electronic states (102 atoms): 772 s on 32 vCPUs (AMD EPYC).", "RPBE single points on 3 structures in the DFT code, with a search for lower electronic states (102 atoms): 929 s on 32 vCPUs (AMD EPYC).", "r²SCAN+rVV10 force constants by finite differences in the DFT code, 3 runs (102 atoms): 2,410 to 2,898 s each on 32 vCPUs (AMD EPYC).", "r²SCAN+rVV10 force constants by finite differences in the DFT code (6 atoms): 429 s on 8 vCPUs (AMD EPYC)."]}